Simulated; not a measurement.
{"step": "Si3H8* → SiH3SiHSiH3* + H*", "covered_by": "Nb*, 26 in the cell, or 16.9 a nm²", "face": "NbSi₂(10-12)", "about": "Part of a network of reactions for the thermal atomic layer deposition of NbSi2 on itself. The slab was cut from the crystal at rev-vdW-DF2's lattice (a = 4.810, c = 6.607 Å), and is 7.6 Å thick, with its lowest 52% of atoms held and Si outermost. In rev-vdW-DF2 it had the lowest surface energy, by only 1 to 3%, of 24 endings of 6 low-index faces that aren't polar, each in its smallest cell, at chemical potentials midway between those of the film's equilibria with its two neighbouring solids. In rev-vdW-DF2's tests of this slab with Cl, CO and an adatom, a finer k-mesh than the energies' moved an energy of adsorption by up to 0.006 eV (0.5%), a wider cell (where the site was the same) by 0.01 eV (1.0%), and more held layers by 0.03 eV (2.5%), where the percentages are of those energies' mean size.", "method": "Plane-wave PAW DFT in our DFT code. rev-vdW-DF2 made the structures and vibrations, from starts that learned potentials proposed, and r²SCAN+rVV10, optB88-vdW and RPBE are single points on those structures. optB88-vdW is close kin to rev-vdW-DF2, so their agreement shows little. RPBE has no dispersion, so it binds large fragments too weakly, to the slab and to each other. A star marks what is adsorbed. Energies are electronic, with no zero-point energy unless they say so. PET-MAD ran with D3 dispersion. The slab is Nb27Si60, with its lowest 45 atoms held, in a cell of 1.53 nm² by 30 Å, with a dipole correction. Its k-mesh is 2×2 shifted for structures and 3×3 shifted for energies, which are extrapolated from a Gaussian smearing of 0.2 eV. Each energy had a search for lower electronic states. rev-vdW-DF2's also tested for a magnet, and the other methods have spin only where it found one. In a bond or a structure the slab's atoms are marked (s) and the layer's (l), and z is from the slab's highest atom under the layer alone. Atoms count as bonded within 1.22 times the sum of their covalent radii plus 0.1 Å, and hollows of different stacking aren't told apart. Wavenumbers are with the slab held still, so by the reduced mass the stretch of a bond to one of its atoms is too low, by up to about half where that atom is much the lighter. The layer is held still too, so the stretch of a heavy atom's bond to one of its light atoms can be several times too low. The layer serves as the surface. Its atoms stay near their places in the lowest arrangement found in which all touch the slab, and none of the slab's moves by over about 1.8 Å. Each energy is taken against that layer alone. Whatever the equation names is added to the whole layer. Whether such a layer would form, or last at a process's temperature, isn't tested here. Each reactant and product is at its lowest found, in a cell of its own with the whole layer.", "the_layer_alone_in_rev-vdW-DF2": {"copies_by_their_bonds": {"Nb to 1 Si": 9, "Nb to 1 Nb and 2 Si": 4, "Nb to 2 Nb and 5 Si": 3, "Nb to 1 Nb and 3 Si": 3, "Nb to 3 Nb and 4 Si": 3, "Nb to 2 Nb and 3 Si": 2, "Nb to 1 Nb and 1 Si": 1, "Nb to 2 Nb and 4 Si": 1}, "contacts_of_bonding_length_between_copies": {"Nb–Nb": 82}, "it_rebuilds_the_face": "It moves atoms of the slab by up to about 1.8 Å."}, "search": "The learned potential PET-MAD began 36 scans and 80 guesses with the bonds half made, and refined the lowest. DFT tried 2 of its lowest paths, and a lower one may exist. Moves between sites are taken to be faster than the step.", "known_errors": ["Against 15 barriers of small molecules on Ru, Rh, Ir and NiAl, derived from measurements (three are those of functionals that match molecular beams, one of them RPBE), the mean absolute error was 0.41 eV (46% of the mean size) in rev-vdW-DF2, 0.50 (55%) in r²SCAN+rVV10, 0.35 (39%) in optB88-vdW and 0.16 (18%) in RPBE. On average rev-vdW-DF2 put the 7 from the gas 0.56 eV (77%) too low, the 5 splittings on the surface 0.29 eV (31%) too low and the 3 recombinations 0.28 eV (22%) too high. In rev-vdW-DF2, 29 differences between them of over 0.2 eV (0.87 on average) were 58% off, and 86% had the right sign. So rev-vdW-DF2 missed our pass mark (0.2 eV and 25%, with differences under 50% off and 85% right in sign). RPBE met it. Trends between faces are barely tested. No measured case had a halogen, a precursor or a large ligand, or was on Mo or a silicide.", "That check is of clean faces. Among spectators only two values were checked, water's binding among O on Ru and CO's barrier to burning among O on Rh (with 0.44 of a layer, against the measured 0.5), and the mean absolute error was 0.18 eV (20% of the mean size) in rev-vdW-DF2, 0.33 (37%) in r²SCAN+rVV10, 0.18 (21%) in optB88-vdW and 0.27 (30%) in RPBE. These are too few for a pass.", "A lower arrangement may exist. A fragment that is no step's reactant has seldom had such a start.", "Of 161 random states and tops on covered faces, a search twice as long from another seed found one lower by over 0.1 eV for 29 (18%), by 1.12 eV at most, and only a higher one for 25. It found one for 1 of the 2 that had none.", "In 14 random cases with no spin in the narrower cells, VASP's r²SCAN+rVV10 gave the saddles' heights over their two ends within 0.008 eV of this program's on average (1.0% of their mean size), and 0.04 eV at worst."], "outcome": "On the lowest proposed path DFT couldn't converge this step's saddle, so the barrier is only an estimate, which may be too high or too low. The top is no stationary point: DFT relaxed it with its reacting coordinates held where PET-MAD's path was highest, and with springs on any other bond within the adsorbate that was about to part. ", "top_above_the_free_molecule_eV": {"clean": {"rev-vdW-DF2": -1.33, "r²SCAN+rVV10": -1.47, "optB88-vdW": -0.89, "RPBE": 0.04}}, "in_rev-vdW-DF2": {"apart": {"H*": "H to 3 Nb"}, "at_the_top": {"bonds_to_the_slab_Å": {"Si1–Nb(l)": [2.77], "H3–Nb(l)": [2.14], "H4–Nb(l)": [2.13], "Si8–Nb(l)": [2.59, 2.66], "H9–Nb(l)": [1.93], "H10–Nb(l)": [1.97]}, "own_bonds_Å": {"Si1–H2": 1.49, "Si1–H3": 1.55, "Si1–H4": 1.55, "Si1–Si5": 2.35, "Si5–H6": 1.5, "Si5–H7": 1.5, "Si5–Si8": 2.38, "Si8–H9": 1.77, "Si8–H10": 1.69, "Si8–H11": 1.49}, "bader_charge_e": -0.91, "bader_charges_e": {"Si1": 1.56, "Si5": 1.37, "Si8": 1.18}, "work_function_eV": {"the_layer_alone": 4.15, "with_it": 4.11}, "wavenumbers_cm-1": "36i 37 56 112 173 199 275 307 359 365 409 433 463 532 550 591 612 639 679 775 860 873 965 1107 1183 1293 1388 1782 1801 2091 2125 2131 2140"}}, "notes": ["Si3H8* has no energy on this layer, as no state was found in which both stay whole.", "SiH3SiHSiH3* has no energy on this layer, as no state was found in which both stay whole."], "doubts": ["Some of these results are doubtful; see the notes after them."], "notes_on_the_results": {"doubts": ["H* moves an atom of the slab or the layer by 1.6 Å, so it doesn't simply lie on the face as that was cut.", "In rev-vdW-DF2 2 of 5 starts of H* didn't stay as they were. The lowest of those moved an atom of the surface by 1.6 Å, 0.04 eV above the given state.", "The top moves distant atoms of the slab or the layer by up to 1.14 Å, so its energy may include a change of the face itself.", "The layer itself may not last. In rev-vdW-DF2 a structure of it in which one of the slab's atoms left its site lay 1.15 eV lower, and was set aside."]}, "run_times": ["a search for a fragment's layers with the learned potential PET-MAD (117 atoms): 2,998 s on 16 vCPUs (AMD EPYC).", "anneals by molecular dynamics, and relaxations with a learned potential, and not DFT (113 atoms): 100 s on one shared H100.", "relaxations with a learned potential, and not DFT (113 atoms): 2 s on one shared H100.", "rev-vdW-DF2 relaxation of a slab in our DFT code, 5 runs (113 atoms): 235 to 386 s each on 16 vCPUs (AMD EPYC, Intel Xeon).", "rev-vdW-DF2 single point on a slab in our DFT code, with a search for lower electronic states, 6 runs (113 to 124 atoms): 52 to 1,480 s each on 16 vCPUs (AMD EPYC, Intel Xeon).", "a search for a fragment's poses with the learned potential PET-MAD (124 atoms): 1,822 s on 16 vCPUs (AMD EPYC).", "a search for a step's saddles with the learned potential PET-MAD (124 atoms): 4,661 s on 16 vCPUs (Intel Xeon).", "rev-vdW-DF2 search for a saddle and its ends in our DFT code, with the learned potential PET-MAD choosing the steps (124 atoms): 5,429 s on 16 vCPUs (AMD EPYC).", "r²SCAN+rVV10 single point on a slab in our DFT code, with a search for lower electronic states, 3 runs (113 to 124 atoms): 257 to 680 s each on 16 vCPUs (AMD EPYC, Intel Xeon).", "optB88-vdW single point on a slab in our DFT code, with a search for lower electronic states, 3 runs (113 to 124 atoms): 126 to 229 s each on 16 vCPUs (Intel Xeon).", "RPBE single point on a slab in our DFT code, with a search for lower electronic states, 3 runs (113 to 124 atoms): 78 to 337 s each on 16 vCPUs (AMD EPYC, Intel Xeon).", "rev-vdW-DF2 force constants of an adsorbate by finite differences in our DFT code, 2 runs (124 atoms): 901 to 1,576 s each on 16 vCPUs (Intel Xeon)."]}